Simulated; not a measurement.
{"material": "amorphous SiO₂/largely crystalline HfO₂ with an oxide layer of 50% Mg and 50% Sr, at 10.9×10¹⁴ cations/cm²", "family": "thinner and thicker dipole layers between amorphous silica and largely crystalline hafnia", "design": {"dopant": "Mg", "codopant": "Sr", "share": 50, "cations": 12}, "added_cations_1e14_per_cm2": {"Mg": 5.44, "Sr": 5.44}, "method": "Learned potentials made this structure. NEP89 quenched the two films, and PET-MAD relaxed them, and then, with every mass set to 25 u, melted the middle of the stack at 5000 K, held it at 3200 K for 4.5 ps, cooled it to 1400 K in 9 ps and then to 100 K, and relaxed it. r²SCAN at 500 eV (PAW, Γ point, dipole correction) then relaxed it for up to 12 steps, towards 0.12 eV/Å. Atoms tagged 0 stayed where the potentials put them, and those tagged 2 moved as one body. The undoped stacks' and crystalline oxides' values were calculated beforehand in the DFT code, with the same PAW files. A threshold shift is the vacuum step of a blank, which is the same stack with a layer of HfO₂, less this stack's. The blank's layer has as many cations as this one. What HSE06 adds to the blank is taken from a blank with eight. No cell was tested for whether bonds still join the silica to the hafnia.", "check_against_measurements": "At this dose the method failed its check. With La, Al and Y, mean shifts from the blank were 0.37 V off, where predicting no shift gives 0.29, though the three came out in the measured order. From the stack with no layer, which wasn't the check's zero, they were 0.20 V off. The measured values were interpolated or scaled from other doses, and the other elements and quantities are unchecked at this one. Measured with Mg alone, in other stacks: −0.2 V (Ritzenthaler et al., ICICDT 2015) and −0.5 V (Sato et al., VLSI Symposium 2008), both at unknown doses. Measured with Sr alone, in other stacks: the most negative of five caps of unknown dose (Kirsch et al., Applied Physics Letters, 2008), whose shifts were 0.25 to 0.6 V in size (Sivasubramani et al., VLSI Symposium 2007).", "limits": "There is no silicon channel, gate metal or fixed charge, and the layer was put at the interface by hand. The potentials have no explicit long-range electrostatics. PET-MAD's energies favour large dipoles more than r²SCAN's do, so it probably exaggerates differences between layers. The slab's free faces can set its gap. The melt's height is fixed by an assumed volume for each oxide, which the added thickness mostly repeats.", "note": "This is one small glass. Its step scatters from glass to glass by 0.6 to 1.2 V, depending on the layer, so only the mean of many is a prediction. A state's shares are as the DFT code divides it among the atoms, and another division would give other shares.", "zero_of_the_shifts": "The blank only adds HfO₂ to HfO₂, which should shift nothing, yet its vacuum step lies 0.41 ± 0.05 V from that of the stack with no layer, for an unknown cause. So the zero of these shifts is unsure by about that much, and those from the blank were mostly more negative than the measured ones.", "threshold_shift_of_all_cells_V": {"mean": -1.234, "standard_error": 0.091, "cells": 128, "mean_from_the_stack_with_no_layer": -0.824}, "r2SCAN": {"vacuum_step_hafnia_less_silica_eV": -0.336, "slab_gap_eV": 4.075, "highest_filled_state_shares": {"Si": 0.0, "O": 0.94, "Hf": 0.04, "Sr": 0.01, "Mg": 0.01}, "lowest_empty_state_shares": {"Si": 0.11, "O": 0.58, "Hf": 0.22, "Sr": 0.04, "Mg": 0.06}, "threshold_shift_V": -1.179, "largest_force_left_eV_per_angstrom": 0.077, "dopants": {"Mg": {"effective_coordination_number": 4.1, "oxygen_bond_angstrom": 2.015, "share_of_its_oxygens_on_Si": 0.54, "share_of_its_oxygens_on_Hf": 0.67}, "Sr": {"effective_coordination_number": 5.17, "oxygen_bond_angstrom": 2.511, "share_of_its_oxygens_on_Si": 0.56, "share_of_its_oxygens_on_Hf": 0.56}}, "Si_O_Si_bridges": 38, "oxygens_on_one_Si": 20, "O_O_bonds": 0}, "structure_from_the_learned_potentials": {"cell_angstrom": [10.5, 10.5, 30.0], "elements": "Si Si O O O Si O Si Si O O Si O O Si O O O O O O Si O O Si Si Si Si O O O Si O O O O Si O Si O O O O O Si O O O Si O O Si O Si O O Si O O O Si O Si O O O O O Si O Si O Hf O Hf O O O O O O O O O Hf Hf Hf Hf O O O O O O O Hf Hf Hf O O O O O Hf Hf O O O O Hf O Hf O O O Hf O Hf Hf O Hf O O Hf O O O O Hf Hf Hf O Hf O O O O O Hf O Hf O O O Sr O O Sr Mg O O Mg O O O Mg Mg Sr O O Mg Sr Sr O Mg Sr O O", "tags": "110100111011100001001011010000100110001000000011011111000101111100111011111111111121212121222112112221222221222212122122121212212121112121111222111111111111111111111111", "positions_angstrom": [[1.23, 6.312, 11.256], [5.768, 7.558, 9.755], [6.332, 1.3, 5.384], [5.122, 2.566, 11.608], [5.314, 8.679, 8.592], [4.929, 1.329, 6.238], [7.713, 10.41, 11.406], [9.272, 2.836, 9.857], [1.78, 0.738, 13.062], [9.841, 3.925, 7.111], [7.591, 1.63, 13.3], [2.501, 0.612, 15.954], [2.764, 0.531, 14.332], [1.359, 10.039, 5.631], [8.41, 9.022, 7.578], [3.289, 8.158, 5.811], [5.456, 6.79, 6.607], [2.256, 5.419, 10.251], [3.045, 9.826, 7.824], [9.927, 9.384, 7.149], [4.486, 6.621, 10.196], [8.284, 3.799, 7.573], [0.372, 1.506, 13.336], [1.578, 9.855, 16.427], [10.483, 0.13, 6.276], [4.062, 6.101, 14.971], [7.74, 1.018, 6.158], [6.879, 6.454, 7.302], [4.402, 2.863, 6.318], [0.426, 1.409, 7.146], [2.797, 1.131, 11.842], [3.821, 6.833, 6.59], [3.861, 0.31, 5.548], [7.017, 9.456, 13.846], [0.293, 1.892, 18.949], [8.003, 7.577, 6.973], [0.567, 2.962, 7.537], [3.082, 6.84, 8.068], [0.36, 8.895, 11.699], [7.867, 2.301, 7.145], [8.279, 9.181, 9.17], [9.19, 0.723, 5.405], [6.716, 6.516, 8.921], [3.444, 5.372, 5.964], [4.472, 10.071, 8.597], [1.948, 3.514, 6.963], [1.37, 9.655, 12.734], [4.37, 0.198, 10.095], [2.856, 9.693, 6.193], [10.424, 5.457, 10.987], [9.628, 3.018, 11.39], [3.466, 5.813, 9.252], [6.423, 7.936, 11.132], [7.236, 2.555, 16.201], [8.104, 3.951, 9.165], [0.556, 2.949, 9.155], [3.469, 4.04, 6.913], [10.249, 10.01, 10.691], [7.447, 10.14, 6.94], [3.381, 7.534, 14.808], [6.962, 0.176, 12.818], [1.678, 1.966, 16.234], [1.768, 4.658, 13.593], [5.287, 5.921, 13.9], [3.98, 4.497, 8.418], [5.157, 0.792, 7.771], [1.685, 6.167, 12.841], [9.842, 8.014, 12.532], [4.404, 1.154, 11.465], [7.414, 4.981, 6.877], [8.75, 10.352, 10.212], [1.33, 7.867, 10.829], [5.94, 7.08, 17.621], [1.776, 5.362, 20.304], [7.753, 9.272, 20.258], [2.858, 4.911, 14.822], [0.303, 7.796, 18.622], [5.939, 2.525, 20.891], [8.83, 2.934, 15.719], [3.988, 4.644, 19.162], [4.399, 7.266, 18.97], [9.177, 9.136, 16.317], [2.372, 9.545, 24.607], [6.317, 8.041, 20.973], [2.369, 2.861, 23.082], [0.508, 6.965, 20.405], [5.869, 8.11, 23.087], [7.558, 6.297, 20.46], [4.12, 6.706, 22.601], [10.286, 6.359, 16.045], [9.371, 9.541, 24.612], [7.619, 9.228, 22.795], [2.369, 1.485, 24.554], [7.455, 6.767, 16.232], [0.665, 4.271, 17.895], [4.122, 0.196, 24.179], [5.616, 0.54, 17.882], [0.449, 3.865, 19.772], [2.37, 6.735, 24.557], [0.62, 9.228, 22.792], [0.623, 6.708, 22.6], [7.792, 7.79, 18.846], [0.62, 3.978, 22.789], [5.87, 2.862, 23.082], [7.621, 0.194, 24.18], [2.367, 4.293, 24.608], [7.618, 6.708, 22.601], [5.806, 5.307, 20.905], [4.119, 1.457, 22.598], [7.62, 5.445, 24.18], [0.622, 1.456, 22.596], [9.37, 2.861, 23.081], [6.852, 5.48, 18.672], [5.871, 4.29, 24.611], [4.7, 10.268, 19.51], [4.119, 5.445, 24.183], [7.621, 1.457, 22.597], [3.836, 1.286, 20.438], [0.621, 5.444, 24.18], [9.37, 6.732, 24.555], [0.497, 0.955, 20.625], [4.12, 3.979, 22.794], [2.364, 7.764, 20.912], [9.37, 8.111, 23.086], [9.511, 2.755, 20.971], [4.123, 9.231, 22.79], [9.37, 1.481, 24.55], [2.217, 0.062, 20.272], [2.371, 8.111, 23.085], [5.74, 3.832, 19.327], [0.621, 0.196, 24.178], [5.939, 9.064, 17.136], [3.802, 6.158, 20.474], [9.19, 7.869, 21.012], [5.869, 9.539, 24.616], [2.14, 2.627, 20.884], [9.371, 4.291, 24.609], [9.523, 5.425, 20.144], [9.314, 2.911, 13.49], [9.271, 10.495, 20.769], [9.255, 7.456, 17.239], [5.871, 1.479, 24.549], [7.621, 3.979, 22.792], [5.867, 6.73, 24.557], [0.969, 8.064, 14.741], [7.098, 0.922, 16.234], [4.456, 2.198, 18.733], [10.083, 0.87, 16.914], [10.327, 4.439, 16.175], [7.912, 4.406, 13.301], [5.321, 0.214, 12.502], [6.2, 3.171, 13.157], [2.152, 3.628, 12.48], [0.303, 4.225, 14.237], [6.824, 2.861, 17.766], [6.854, 5.319, 14.958], [7.877, 1.678, 20.61], [4.843, 8.293, 12.99], [8.82, 1.332, 9.495], [4.736, 5.858, 16.448], [7.328, 9.487, 15.732], [3.01, 3.69, 17.15], [2.754, 8.994, 18.501], [7.258, 0.39, 19.201], [1.155, 3.707, 10.888], [8.29, 6.355, 11.693], [6.261, 3.392, 15.209], [3.942, 0.543, 16.705]]}, "structure_after_r2SCAN": {"cell_angstrom": [10.5, 10.5, 30.0], "elements": "Si Si O O O Si O Si Si O O Si O O Si O O O O O O Si O O Si Si Si Si O O O Si O O O O Si O Si O O O O O Si O O O Si O O Si O Si O O Si O O O Si O Si O O O O O Si O Si O Hf O Hf O O O O O O O O O Hf Hf Hf Hf O O O O O O O Hf Hf Hf O O O O O Hf Hf O O O O Hf O Hf O O O Hf O Hf Hf O Hf O O Hf O O O O Hf Hf Hf O Hf O O O O O Hf O Hf O O O Sr O O Sr Mg O O Mg O O O Mg Mg Sr O O Mg Sr Sr O Mg Sr O O", "tags": "110100111011100001001011010000100110001000000011011111000101111100111011111111111121212121222112112221222221222212122122121212212121112121111222111111111111111111111111", "positions_angstrom": [[1.175, 6.304, 11.198], [5.758, 7.552, 9.752], [6.332, 1.3, 5.384], [5.101, 2.578, 11.529], [5.314, 8.679, 8.592], [4.929, 1.329, 6.238], [7.702, 10.418, 11.362], [9.274, 2.838, 9.841], [1.779, 0.712, 12.992], [9.841, 3.925, 7.111], [7.579, 1.603, 13.255], [2.536, 0.508, 15.848], [2.801, 0.469, 14.224], [1.359, 10.039, 5.631], [8.41, 9.022, 7.578], [3.289, 8.158, 5.811], [5.456, 6.79, 6.607], [2.22, 5.409, 10.215], [3.045, 9.826, 7.824], [9.927, 9.384, 7.149], [4.478, 6.607, 10.186], [8.284, 3.799, 7.573], [0.364, 1.455, 13.295], [1.583, 9.767, 16.296], [10.483, 0.13, 6.276], [4.044, 6.066, 14.883], [7.74, 1.018, 6.158], [6.879, 6.454, 7.302], [4.402, 2.863, 6.318], [0.426, 1.409, 7.146], [2.776, 1.147, 11.771], [3.821, 6.833, 6.59], [3.861, 0.31, 5.548], [6.997, 9.41, 13.765], [0.206, 1.744, 18.814], [8.003, 7.577, 6.973], [0.567, 2.962, 7.537], [3.082, 6.84, 8.068], [0.37, 8.895, 11.623], [7.867, 2.301, 7.145], [8.279, 9.181, 9.17], [9.19, 0.723, 5.405], [6.716, 6.516, 8.921], [3.444, 5.372, 5.964], [4.472, 10.071, 8.597], [1.948, 3.514, 6.963], [1.409, 9.626, 12.639], [4.362, 0.181, 10.086], [2.856, 9.693, 6.193], [10.367, 5.453, 10.933], [9.637, 2.994, 11.37], [3.453, 5.806, 9.25], [6.395, 7.945, 11.131], [7.204, 2.458, 16.115], [8.104, 3.951, 9.165], [0.556, 2.949, 9.155], [3.469, 4.04, 6.913], [10.258, 10.034, 10.646], [7.447, 10.14, 6.94], [3.364, 7.504, 14.748], [6.948, 0.161, 12.774], [1.726, 1.864, 16.137], [1.733, 4.649, 13.541], [5.25, 5.885, 13.794], [3.98, 4.497, 8.418], [5.157, 0.792, 7.771], [1.628, 6.153, 12.784], [9.841, 8.029, 12.461], [4.387, 1.165, 11.427], [7.414, 4.981, 6.877], [8.752, 10.368, 10.186], [1.298, 7.848, 10.739], [5.936, 6.973, 17.545], [1.729, 5.198, 20.178], [7.701, 9.108, 20.177], [2.819, 4.903, 14.759], [0.267, 7.681, 18.531], [5.871, 2.341, 20.768], [8.793, 2.87, 15.635], [3.931, 4.482, 19.058], [4.35, 7.103, 18.84], [9.182, 9.054, 16.209], [2.308, 9.346, 24.482], [6.252, 7.85, 20.844], [2.306, 2.662, 22.956], [0.461, 6.793, 20.296], [5.806, 7.911, 22.962], [7.521, 6.123, 20.35], [4.056, 6.508, 22.476], [10.288, 6.314, 15.949], [9.308, 9.343, 24.486], [7.556, 9.03, 22.669], [2.306, 1.286, 24.428], [7.45, 6.662, 16.138], [0.645, 4.147, 17.772], [4.058, -0.003, 24.053], [5.603, 0.419, 17.788], [0.396, 3.704, 19.644], [2.307, 6.537, 24.431], [0.556, 9.03, 22.666], [0.559, 6.509, 22.475], [7.762, 7.647, 18.738], [0.556, 3.78, 22.663], [5.806, 2.663, 22.956], [7.558, -0.004, 24.054], [2.304, 4.095, 24.482], [7.555, 6.51, 22.475], [5.757, 5.128, 20.789], [4.055, 1.259, 22.472], [7.557, 5.246, 24.055], [0.559, 1.258, 22.47], [9.307, 2.662, 22.956], [6.801, 5.339, 18.562], [5.808, 4.091, 24.485], [4.661, 10.125, 19.387], [4.056, 5.246, 24.057], [7.558, 1.258, 22.471], [3.777, 1.134, 20.308], [0.557, 5.246, 24.054], [9.307, 6.533, 24.429], [0.443, 0.794, 20.487], [4.057, 3.78, 22.668], [2.313, 7.593, 20.779], [9.307, 7.912, 22.96], [9.468, 2.582, 20.849], [4.06, 9.033, 22.665], [9.307, 1.282, 24.424], [2.162, -0.09, 20.113], [2.308, 7.913, 22.959], [5.682, 3.686, 19.229], [0.558, -0.003, 24.052], [5.948, 8.947, 17.044], [3.754, 6.006, 20.355], [9.13, 7.684, 20.889], [5.806, 9.34, 24.49], [2.072, 2.452, 20.747], [9.307, 4.093, 24.483], [9.476, 5.261, 20.0], [9.282, 2.878, 13.452], [9.236, 10.317, 20.66], [9.234, 7.386, 17.147], [5.808, 1.28, 24.423], [7.557, 3.78, 22.666], [5.804, 6.532, 24.431], [0.934, 8.028, 14.661], [7.097, 0.828, 16.121], [4.409, 2.047, 18.603], [10.105, 0.804, 16.744], [10.264, 4.4, 16.099], [7.887, 4.364, 13.254], [5.31, 0.24, 12.47], [6.179, 3.148, 13.082], [2.16, 3.619, 12.445], [0.274, 4.192, 14.166], [6.799, 2.735, 17.681], [6.784, 5.243, 14.902], [7.827, 1.512, 20.489], [4.784, 8.333, 12.964], [8.821, 1.339, 9.46], [4.742, 5.779, 16.334], [7.322, 9.398, 15.652], [2.99, 3.63, 17.026], [2.709, 8.833, 18.38], [7.226, 0.216, 19.098], [1.139, 3.69, 10.878], [8.247, 6.37, 11.754], [6.218, 3.304, 15.138], [3.978, 0.384, 16.56]]}, "run_times": ["melt and quench of 2 cells with the learned potential PET-MAD, 64 runs (168 atoms): 3,238 to 5,884 s each on 4 vCPUs (AMD EPYC, Intel Xeon).", "r²SCAN relaxation, 128 runs (168 atoms): 125 to 979 s each on 16 vCPUs (AMD EPYC, Intel Xeon).", "HSE06 single point, 4 runs (168 atoms): 448 to 914 s each on 16 vCPUs (AMD EPYC, Intel Xeon)."]}